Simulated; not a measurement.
{"formula": "Sm2Mo2O7", "space_group": "I4_1/a", "property": "a calculation that gave no result", "of": {"calculation": "a calculation of field gradients", "settings": {"element": "O", "spin_orbit": false}}, "method": {"name": "a calculation of field gradients, for the crystal as relaxed in r²SCAN+U (U = 2.7 eV on Mo)", "program": "our DFT code"}, "notes": ["The remaining notes are on the crystal's structure and ground state.", "Sm is calculated as trivalent, with its 4f electrons held in the core, so their moment and levels are left out. Its PAW file is pslibrary's, regenerated with an added f projector that was set by agreement with VASP.", "Sm's empty 4f level may really lie below the conduction band, and narrow the gap.", "The gap in r²SCAN+U may be too narrow, but a U on Mo or W can also open a gap in a crystal that is really a metal.", "r²SCAN+U can choose the wrong magnetic order, or give one to a crystal that really has none.", "With a U, an order of the d orbitals can distort a crystal far more than it really does."], "structure": {"origin_choice": 2, "cell": {"a": 7.381, "c": 10.414}, "sites": [["Sm", "8c", 0, 0, 0], ["Mo", "8d", 0, 0, 0.5], ["O", "4a", 0, 0.25, 0.125], ["O", "8e", 0, 0.25, 0.4164], ["O", "16f", 0.2081, 0.0383, 0.6322]], "relaxed_in": "r²SCAN+U (U = 2.7 eV on Mo)", "starting_structure": "a calculated one from the Materials Project"}, "ground_state": {"method": "r²SCAN+U", "program": "our DFT code", "energy_above_hull_meV_per_atom": 0, "magnetic_order_without_4f_moments": "ferromagnetic"}, "notes_on_the_results": {"notes": ["The electrons settled in another state when they were calculated again.", "The remaining notes are on the crystal's structure and ground state.", "The crystal's relaxation began in space group Fd-3m with 22 atoms in the primitive cell, and didn't keep that symmetry.", "The gap depends on the magnetic order: on the k-points of the final runs in r²SCAN+U, an order with opposed spins at +13.8 meV per Mo has a gap about 0.3 eV wider than the given order's."]}, "run_times": {"this_calculation": ["Our DFT code, r²SCAN+U single point with electric field gradients, 2 runs (22 atoms, 128 k-points, spin-polarised): 18 to 23 s each on 16 vCPUs (AMD EPYC)."]}}